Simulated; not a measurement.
{"fragment": "HCHO", "formula": "CH2O", "face": "CoSi₂(110)", "about": "Part of a network of reactions for the thermal atomic layer deposition of CoSi2 on itself. The slab was cut from the crystal at rev-vdW-DF2's lattice (a = 5.349 Å), and is 7.6 Å thick, with its lowest 60% of atoms held and Co and Si outermost. In rev-vdW-DF2 its surface energy is 16% above that of the lowest face that was tried, (111), at chemical potentials midway between those of the film's equilibria with its two neighbouring solids. In rev-vdW-DF2's tests of this slab with Cl, CO and an adatom, a finer k-mesh than the energies' moved an energy of adsorption by up to 0.03 eV (1.8%), a wider cell (where the site was the same) by 0.02 eV (1.3%), and more held layers by 0.03 eV (1.8%), where the percentages are of those energies' mean size.", "method": "Plane-wave PAW DFT. rev-vdW-DF2 made the structures and vibrations, from starts that learned potentials proposed, and r²SCAN+rVV10, optB88-vdW and RPBE are single points on those structures. optB88-vdW is close kin to rev-vdW-DF2, so their agreement shows little, and RPBE has no dispersion, so it binds large fragments too weakly. A star marks what is adsorbed. Each fragment is alone in its cell on a clean face, where a film that grows is crowded and rough. Energies are electronic, with no zero-point energy unless they say so. The slab is Co30Si60, with its lowest 54 atoms held, in a cell of 1.21 nm² by 22.5 Å, with a dipole correction. Its k-mesh is 2×2 shifted for structures and 3×3 shifted for energies, which are extrapolated from a Gaussian smearing of 0.2 eV. Each energy had a search for lower electronic states. rev-vdW-DF2's also tested for a magnet, and the other methods have spin only where it found one. Free molecules and solids were relaxed in rev-vdW-DF2 too, in cells and meshes of their own, and each method has one cutoff for them and the slab. Atoms count as bonded within 1.22 times the sum of their covalent radii plus 0.1 Å, and hollows of different stacking aren't told apart. Wavenumbers are with the slab held still, so by the reduced mass the stretch of a bond to one of its atoms is too low, by up to about half where that atom is much the lighter.", "search": "The learned potential PET-MAD relaxed 40 starts, which were made by docking it at random sites. It then tried 16 changes to the lowest. Another learned potential relaxed 96 more starts. DFT relaxed 3 of the proposed structures.", "known_errors": ["Against 9 binding energies of H, O and small molecules on Ru, Rh and Ir, derived from measurements, the mean absolute error was 0.33 eV (29% of the mean size) in rev-vdW-DF2, 0.49 (43%) in r²SCAN+rVV10, 0.33 (29%) in optB88-vdW and 0.29 (25%) in RPBE. In rev-vdW-DF2, all of them were too strong. RPBE's error is mostly that of NH₃ and two alkanes, which it binds too weakly or not at all. In rev-vdW-DF2, 7 differences between them of over 0.2 eV (0.61 on average) were 25% off, and 100% had the right sign. So rev-vdW-DF2 missed our pass mark (0.2 eV and 25%, with differences under 50% off and 85% right in sign). Trends between faces are barely tested. No measured case had a halogen, a precursor or a large ligand, or was on Mo or a compound.", "A random 75 early fragments were searched again, about three times as hard and from another seed. In rev-vdW-DF2 that found a state over 0.1 eV lower (3% of a mean formation energy) in 6 of them, by at most 0.8 eV. The larger ones among them had had about 50 to 65 starts on PET-MAD, where later ones have 112."], "adsorption_energy_eV": {"reaction": "HCHO(g) → HCHO*", "rev-vdW-DF2": -1.95, "r²SCAN+rVV10": -2.18, "optB88-vdW": -2.02, "RPBE": -1.33, "range": "0.85 eV, 45% of their mean size (0.23 eV without RPBE)", "signs": "agree"}, "formation_energy_eV": {"reaction": "CH4(g) + H2O(g) → HCHO* + 2 H2(g)", "rev-vdW-DF2": 0.39, "r²SCAN+rVV10": 0.43, "optB88-vdW": 0.24, "RPBE": 1.04, "range": "0.80 eV, 152% of their mean size (0.19 eV without RPBE)", "signs": "agree"}, "desorption": {"about": "Whole, by detailed balance with an ideal gas, assuming that every collision sticks with no barrier, on 15 sites a nm². It may react sooner. The adsorbate's atoms vibrate harmonically on a rigid slab, with imaginary modes and those under 50 cm⁻¹ raised to that, which understates the entropy of what is loosely bound.", "°C": [200, 300, 400], "rev-vdW-DF2_zero_point_change_on_adsorbing_eV": 0.1, "free_energy_of_adsorption_at_10_Pa_eV": {"rev-vdW-DF2": [-0.64, -0.38, -0.12], "r²SCAN+rVV10": [-0.87, -0.61, -0.35], "optB88-vdW": [-0.71, -0.45, -0.2], "RPBE": [-0.01, 0.24, 0.5]}, "log10_rate_constant_per_s": {"rev-vdW-DF2": [-2.6, 0.8, 3.2], "r²SCAN+rVV10": [-5.1, -1.2, 1.4], "optB88-vdW": [-3.4, 0.1, 2.6], "RPBE": [4.0, 6.3, 7.8], "range": [9.1, 7.5, 6.4], "range_without_RPBE": [2.5, 2.0, 1.8]}}, "in_rev-vdW-DF2": {"bonded": "C to 1 Si; O to 1 Si", "bonds_to_the_slab_Å": {"C1–Si(s)": [1.94], "O4–Si(s)": [1.68]}, "own_bonds_Å": {"C1–H2": 1.1, "C1–H3": 1.1, "C1–O4": 1.43}, "bader_charge_e": -1.37, "bader_charges_e": {"C1": -0.14, "H2": 0.04, "H3": 0.04, "O4": -1.3}, "work_function_eV": {"clean": 5.09, "with_it": 5.02}, "largest_move_of_a_slab_atom_Å": 0.31, "wavenumbers_cm-1": "107 118 289 513 576 681 963 1161 1202 1398 2902 2955", "poses_and_their_eV_above_it_on_the_structures_mesh": [["C to 1 Si; O to 1 Si", 0.0], ["C to 1 Co and 1 Si; O to 2 Si", 0.53], ["C to 1 Co and 1 Si; O to 1 Si", 0.56]], "structure_Å": "C1 0.00 0.00 1.70; H2 0.03 0.91 2.32; H3 0.54 -0.80 2.23; O4 -1.36 -0.40 1.51; Si(s) 0.83 0.35 -0.02; Si(s) -1.97 -0.58 -0.04"}, "run_times": ["a search for a fragment's poses with the learned potential PET-MAD (94 atoms): 211 s on 16 vCPUs (AMD EPYC).", "relaxations with a learned potential, and not DFT (94 atoms): 9 s on one shared H100.", "rev-vdW-DF2 relaxation of a slab, 4 runs (90 to 94 atoms): 25 to 133 s each on 16 vCPUs (AMD EPYC, Intel Xeon).", "rev-vdW-DF2 single point on a slab, with a search for lower electronic states, 3 runs (90 to 94 atoms): 28 to 272 s each on 16 vCPUs (AMD EPYC, Intel Xeon).", "r²SCAN+rVV10 single point on a slab, with a search for lower electronic states, 2 runs (90 to 94 atoms): 234 to 429 s each on 16 vCPUs (Intel Xeon).", "optB88-vdW single point on a slab, with a search for lower electronic states, 2 runs (90 to 94 atoms): 46 to 74 s each on 16 vCPUs (AMD EPYC, Intel Xeon).", "RPBE single point on a slab, with a search for lower electronic states, 2 runs (90 to 94 atoms): 50 to 115 s each on 16 vCPUs (Intel Xeon).", "rev-vdW-DF2 force constants of an adsorbate by finite differences in the DFT code (94 atoms): 279 s on 16 vCPUs (AMD EPYC)."]}